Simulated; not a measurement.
{"formula": "NdFeO3", "space_group": "Pnma", "property": "surface energy and band edges", "of": {"face": "(0 1 0)", "terminations": ["NdO, with O at 1.58 Å beneath it as cut", "O, with Fe at 0.36 Å beneath it as cut"]}, "method": {"name": "r²SCAN+U (U = 2.5 eV on Fe) on a slab", "program": "our DFT code"}, "notes": ["The cut breaks 19.6 Nd–O (2.40 to 2.74 Å) and 6.5 Fe–O (2.01 Å) bonds per nm², for the two new faces together.", "The slab's two sides differ, so its energy and stress are their means, and any pair of numbers is in the order of the terminations.", "With a U, the d or f electrons at a face may have several states, and no other was sought.", "The slab is bare and stoichiometric. A learned potential (PET-OMat) chose its cut.", "The remaining notes are on the crystal's structure and ground state.", "Nd is calculated as trivalent, with its 4f electrons held in the core, so their moment and levels are left out. Its PAW file is pslibrary's, regenerated with an added f projector that was set by agreement with VASP.", "In our tests on oxides, the gap in r²SCAN with a U missed measured ones by 0.5 eV on average, and was about as often too wide as too narrow.", "r²SCAN+U can choose the wrong magnetic order, or give one to a crystal that really has none."], "caution": "Some of these results are doubtful; see the notes after them.", "values": {"mean_surface_energy_J_per_m2": null, "ionisation_energy_eV": null, "electron_affinity_eV": null}, "structure": {"cell": {"a": 5.62, "b": 7.786, "c": 5.458}, "sites": [["Nd", "4c", 0.0526, 0.25, 0.4872], ["Fe", "4a", 0, 0, 0], ["O", "4c", 0.4758, 0.25, 0.5879], ["O", "8d", 0.2065, 0.5468, 0.7064]], "relaxed_in": "r²SCAN+U (U = 2.5 eV on Fe)", "starting_structure": "a measured one from the Crystallography Open Database", "slab": {"atoms": 60, "thickness_A": 23.4, "surface_cell": {"a": 5.46, "b": 5.62, "gamma": 90.0}}}, "ground_state": {"method": "r²SCAN+U", "program": "our DFT code", "energy_above_hull_meV_per_atom": 0, "magnetic_order_without_4f_moments": "antiferromagnetic"}, "notes_on_the_results": {"notes": ["As cut, the slab has an electric field inside, from a polar cut or from charge that passes between its sides, and it wasn't relaxed. Another termination of this face needn't have one. Such a field tilts a slab's levels, and makes its energy depend on its thickness. So its figures are unreliable, and none is given as a value."], "on_the_method": {"known_error": "None applies, since it gives no value."}}, "run_times": {"this_property": ["The learned potential PET-OMat, first guess at the structure, which DFT may not use (20 atoms): 9 s on 4 vCPUs (Intel Xeon).", "The learned potential PET-OMat, screening and relaxations of candidate slabs, 4 runs (at most 96 atoms): from 85 s (1 face) to 4.7 min (12 faces) on 16 vCPUs (AMD EPYC), summing to 9.1 min.", "Our DFT code, r²SCAN+U relaxation in a fixed cell, 2 runs (40 atoms, 9 k-points, spin-polarised, cell with vacuum, 6 steps): 46 s to 1.7 min each on 16 vCPUs.", "Our DFT code, r²SCAN+U single point, 4 runs (spin-polarised): from 13 s (20 atoms, 60 k-points) to 1.9 min (40 atoms, 12 k-points, cell with vacuum) on 4 vCPUs (AMD EPYC), summing to 4.6 min.", "Our DFT code, r²SCAN+U relaxation in a fixed cell, 4 runs (spin-polarised, cell with vacuum): from 65 s (60 atoms, 9 k-points, 5 steps) to 10 min (120 atoms, 12 k-points, 7 steps) on 16 vCPUs (AMD EPYC), summing to 20 min.", "Our DFT code, r²SCAN+U single point, 14 runs (spin-polarised): from 10 s (20 atoms, 4×4×4 k-mesh) to 34 min (60 atoms, 100 k-points, cell with vacuum) on 16 vCPUs, summing to 68 min.", "Our DFT code, r²SCAN+U single point with band energies, 3 runs (spin-polarised, cell with vacuum): from 2.4 min (60 atoms, 12 k-points, bands at 22 k-points) to 9.7 min (120 atoms, 15 k-points, bands at 22 k-points) on 16 vCPUs (AMD EPYC), summing to 15 min.", "Our DFT code, r²SCAN+U single point with band energies (20 atoms, 36 k-points, bands at 1 k-point, spin-polarised): 17 s on 4 vCPUs (AMD EPYC).", "Our DFT code, HSE06 single point with band energies (20 atoms, 36 k-points, bands at 4 k-points, spin-polarised): 4.9 min on 16 vCPUs (AMD EPYC).", "Our DFT code, HSE06 single point, 2 runs (40 atoms, 6 k-points, spin-polarised, cell with vacuum): 25 to 28 min each on 16 vCPUs (AMD EPYC).", "Our DFT code, HSE06 single point (80 atoms, 6 k-points, spin-polarised, cell with vacuum): 2.0 h on 32 vCPUs (AMD EPYC).", "Our DFT code, HSE06 single point, with its SCF unconverged (80 atoms, 6 k-points, spin-polarised, cell with vacuum): 16 min on 32 vCPUs (AMD EPYC).", "Together these used 117 vCPU-hours.", "These runs were for 4 cuts of its faces together."]}}